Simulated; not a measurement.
{"material": "amorphous La₂Hf₂O₇", "defect": "interstitial Cl", "method": "These results are calculated by density functional theory, in the hybrid HSE06 unless a key names another functional. The film is modelled by 6 periodic cells, with no surface, which were chosen from 8 for a low energy and a wide gap. First the learned potential PET-MAD-S 1.6 quenched them from the melt at about 80 K/ps, with springs to keep hot anions from pairing. r²SCAN then aged each by keeping whichever of over 100 local disturbances lowered it, and r²SCAN+rVV10 relaxed it to zero stress. Plain r²SCAN then relaxed its atoms once more. Each site is a random hollow of a cell. The film only relaxes about the defect, and isn't melted or annealed with it, so an impurity that was there during growth may be bonded otherwise. The search can move the defect by a bond or more, and to another place at each charge. Our plane-wave PAW DFT code relaxed each charge at fixed volume and spin, first in r²SCAN (500 eV) from distorted starts and from the neighbouring charges' structures, and then in HSE06 (450 eV) from the best of those, and at some sites also from the bond that two holes make in the cell with nothing added, at Γ. Spin–orbit coupling and zero-point motion are left out. Charged cells have Kumagai and Oba's correction, and vertical levels that of Gake et al., both in our own code, with the film's dielectric constants from perturbation theory in r²SCAN, at Γ in one to three of its cells. A carrier that is trapped away from the defect gets a point charge of its own, even in a neutral cell. Where such a neutral has one pair and no spin, the defect's point charge is shifted by the dipole of the ions' moves. With a distant carrier the correction is rough, and can be off by more than the error stated below.", "known_error": "In our tests, mostly on vacancies, H and main-group guests in oxides and nitrides, a site's thermodynamic level in HSE06 moved by 0.05 eV in VASP at the same structures (root mean square), by 0.2 in a cell four times as large, and by 0.2 with 60% more starts, which moved a mean of six sites by 0.1. Most hardly moved, and a few by 1 eV or more. Those starts moved HSE06's vertical levels by 0.4 eV, and formation energies in both HSE06 and r²SCAN by 0.2, apart from two sites in Si₃N₄. Where we compared them, HSE06's gaps of such cells lay from about 1.5 eV under measured ones (SiO₂ and AlN) to about 1 over (Nb₂O₅), so whether a level near an edge is in a real film's gap isn't settled.", "check_against_measurements": "In HSE06, eleven vertical levels in amorphous oxides were 0.9 eV from measured absorption, photoemission and detrapping energies (root mean square), which misses our bar of 0.6, though an absorption also has the attraction that these leave out. The error in a change was 1.2 eV, against 2.1 for predicting none. HSE06's thermodynamic levels in two silicate glasses failed against redox potentials in melts: under 80% of pairs were in order, and changes were worse than predicting none. A melt compensates each charge and these cells don't, and the errors follow the defect's charge, by about 1 eV for each unit.", "definitions": "A level is the Fermi level at which two relaxed charges are equal in energy, whatever barrier lies between them. A vertical level keeps the atoms of its first charge, and has no attraction between electron and hole. Each method's edges are its own highest filled and lowest empty levels of the same cell with nothing added. They can be tail states, and they and the film's own traps can lie on the miscoordinated atoms that a fast quench leaves. U is the level at which a charge gains an electron less that at which it loses one. It is given only at sites where every carrier is on or beside the defect, so its mean needn't be the difference of the mean levels. A carrier counts as spread if under about half of it lies in a sphere of 15 atoms' volume. So small a cell can't hold a shallow, hydrogen-like state. A state with no unpaired electron is spin-restricted. Each method has its own state of each charge, which is the lowest that it found before any correction, except that one with a spread carrier has to be 0.7 eV lower to count, and one with a carrier trapped elsewhere 0.5 eV. Charges that weren't tried can be lower, as the film itself can trap further carriers. A bond is any contact within 0.45 Å of the covalent radii's sum that no third atom bridges at over 80°. But two cations, or two anions, that have two N or O neighbours in common count as bonded only if they share a filled orbital near the gap. Formation energies have the Fermi level at the method's own valence edge, and exchange atoms with Cl₂ molecules. They leave out what the glass itself gained, where undoing the defect shows a gain.", "charges_tried": ["+1", "0", "−1"], "sites": 6, "levels": [{"charges": "+1/0", "above_valence_edge_in_hse06_ev": null, "below_conduction_edge_in_hse06_ev": null, "above_valence_edge_by_site_in_hse06_ev": [null, null, null, 1.82, 2.26, 2.22], "above_valence_edge_where_all_carriers_are_on_or_beside_the_defect_in_hse06_ev": null, "above_valence_edge_in_r2scan_ev": null, "notes_on_hse06": ["At 3 of the 6 sites there is no value, as at charge +1 two holes may do better in the bond that they make in the cell with nothing added, which the search didn't settle.", "At 1 of the 6 sites a carrier lies mainly on the film's atoms beyond the defect's first neighbours at charge 0, in a trap that the film has anyway or that the defect made.", "At 1 of the 6 sites a carrier lies mainly on the film's atoms beyond the defect's first neighbours at charge +1, in a trap that the film has anyway or that the defect made."]}, {"charges": "0/−1", "above_valence_edge_in_hse06_ev": {"mean": 0.9, "standard_deviation": 0.31, "sites": 6}, "below_conduction_edge_in_hse06_ev": {"mean": 4.43, "standard_deviation": 0.22, "sites": 6}, "above_valence_edge_by_site_in_hse06_ev": [0.78, 0.38, 1.12, 1.03, 1.25, 0.85], "above_valence_edge_where_all_carriers_are_on_or_beside_the_defect_in_hse06_ev": {"mean": 0.83, "standard_deviation": 0.29, "sites": 5}, "above_valence_edge_in_r2scan_ev": {"mean": 0.25, "standard_deviation": 0.3, "sites": 6}, "notes_on_hse06": ["At 4 of the 6 sites the spin changes on the atoms beside the Cl, and hardly on the Cl itself.", "At 1 of the 6 sites a carrier lies mainly on the film's atoms beyond the defect's first neighbours at charge 0, in a trap that the film has anyway or that the defect made."]}, {"charges": "+1/−1", "above_valence_edge_in_hse06_ev": null, "below_conduction_edge_in_hse06_ev": null, "above_valence_edge_by_site_in_hse06_ev": [null, null, null, 1.43, 1.75, 1.54], "above_valence_edge_where_all_carriers_are_on_or_beside_the_defect_in_hse06_ev": null, "above_valence_edge_in_r2scan_ev": null, "notes_on_hse06": ["At 3 of the 6 sites there is no value, as at charge +1 two holes may do better in the bond that they make in the cell with nothing added, which the search didn't settle.", "At 1 of the 6 sites a carrier lies mainly on the film's atoms beyond the defect's first neighbours at charge +1, in a trap that the film has anyway or that the defect made."]}], "vertical_levels": [{"from_charge": "+1", "to_charge": "0", "above_valence_edge_in_hse06_ev": null, "below_conduction_edge_in_hse06_ev": null, "above_valence_edge_by_site_in_hse06_ev": [null, null, null, 4.86, null, null], "notes_on_hse06": ["At 5 of the 6 sites there is no value, as a carrier lay away from the defect, the orbital nearest the gap wasn't the defect's, the changed state wasn't found on it, a calculation failed, or a relaxed state is in doubt. Any mean leaves such sites out."]}, {"from_charge": "0", "to_charge": "−1", "above_valence_edge_in_hse06_ev": {"mean": 2.5, "standard_deviation": 0.27, "sites": 5}, "below_conduction_edge_in_hse06_ev": {"mean": 2.8, "standard_deviation": 0.23, "sites": 5}, "above_valence_edge_by_site_in_hse06_ev": [2.59, 2.17, 2.73, 2.76, null, 2.28], "notes_on_hse06": ["At 1 of the 6 sites there is no value, as a carrier lay away from the defect, the orbital nearest the gap wasn't the defect's, the changed state wasn't found on it, or a calculation failed. Any mean leaves such sites out."]}], "u_by_charge_in_hse06_ev": {"0": null}, "states_in_hse06": [{"charge": "+1", "sites_by_where_its_carriers_lie": null, "sites_where_it_is_the_lowest_of_the_charges_tried_somewhere_in_the_gap": 3, "sites_where_the_lowest_charge_is_unknown_as_one_has_no_energy": 3, "sites_by_unpaired_electrons": null, "sites_with_a_new_bond_between_anions": null, "bonds_of_the_added_Cl": null, "formation_energy_in_hse06_ev": null, "formation_energy_in_r2scan_ev": null}, {"charge": "0", "sites_by_where_its_carriers_lie": {"on or beside the defect": 5, "some trapped elsewhere in the film": 1}, "sites_where_it_is_the_lowest_of_the_charges_tried_somewhere_in_the_gap": 0, "sites_where_the_lowest_charge_is_unknown_as_one_has_no_energy": 3, "sites_by_unpaired_electrons": {"1": 6}, "sites_by_element_with_most_spin": {"O": 6}, "the_guests_spin_and_bonds_are_of": "the 5 of these sites with no carrier elsewhere", "spin_on_the_added_Cl_where_the_state_has_unpaired_electrons": {"mean": 0.11, "standard_deviation": 0.11, "sites": 5}, "bonds_of_the_added_Cl": {"La": {"mean_number": 2.6, "mean_length_angstrom": 3.02}, "Hf": {"mean_number": 1.4, "mean_length_angstrom": 2.76}}, "formation_energy_in_hse06_ev": {"mean": 1.19, "standard_deviation": 0.59, "sites": 6}, "formation_energy_in_r2scan_ev": {"mean": 0.74, "standard_deviation": 0.54, "sites": 6}}, {"charge": "−1", "sites_where_it_is_the_lowest_of_the_charges_tried_somewhere_in_the_gap": 3, "sites_where_the_lowest_charge_is_unknown_as_one_has_no_energy": 3, "sites_by_unpaired_electrons": {"0": 6}, "bonds_of_the_added_Cl": {"La": {"mean_number": 3.0, "mean_length_angstrom": 3.01}, "Hf": {"mean_number": 1.5, "mean_length_angstrom": 2.77}}, "formation_energy_in_hse06_ev": {"mean": 2.09, "standard_deviation": 0.67, "sites": 6}, "formation_energy_in_r2scan_ev": {"mean": 0.99, "standard_deviation": 0.65, "sites": 6}}], "film": {"cells": 6, "atoms_in_a_cell": {"Hf": 20, "La": 20, "O": 70}, "atoms_of_all_its_cells_by_number_of_bonds_in_r2scan": {"Hf": {"5": 11, "6": 97, "7": 12}, "La": {"5": 4, "6": 22, "7": 49, "8": 41, "9": 4}, "O": {"2": 1, "3": 117, "4": 283, "5": 19}}, "density_in_r2scan_rvv10_g_per_cm3": 7.65, "static_dielectric_constant_in_r2scan": 21.95, "electronic_dielectric_constant_in_r2scan": 4.19, "gap_in_hse06_ev": 5.33, "gap_in_r2scan_ev": 4.24, "cells_found_to_trap_one_hole_stably_with_nothing_added_in_hse06": "6 of 6", "level_of_that_hole_above_valence_edge_in_hse06_ev": {"mean": 0.78, "standard_deviation": 0.09, "sites": 6}, "cells_found_to_trap_one_electron_stably_with_nothing_added_in_hse06": "6 of 6", "level_of_that_electron_above_valence_edge_in_hse06_ev": {"mean": 4.6, "standard_deviation": 0.2, "sites": 6}}, "run_times": ["a batch of r²SCAN relaxations in our DFT code, 91 runs (110 to 111 atoms): 16 to 1,089 s each on 16 vCPUs (AMD EPYC).", "a batch of HSE06 relaxations in our DFT code, 34 runs (2 to 111 atoms): 10 to 920 s each on 16 vCPUs (AMD EPYC).", "a batch of HSE06 single points in our DFT code, 5 runs (111 atoms): 75 to 332 s each on 16 vCPUs (AMD EPYC).", "a further HSE06 relaxation in our DFT code, 2 runs (111 atoms): 141 to 696 s each on 16 vCPUs (Intel Xeon).", "a further r²SCAN relaxation in our DFT code, 2 runs (111 atoms): 106 to 177 s each on 16 vCPUs (Intel Xeon)."]}